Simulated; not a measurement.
{"formula": "Ra2CuUS5", "space_group": "Cmc2_1", "property": "altermagnetism and spin splitting", "method": {"name": "r²SCAN+rVV10", "program": "dft", "known_error": "Its classing of a given order agreed with a second analysis for all 137 antiferromagnets in our tests, so it is as sure as the calculated order and structure."}, "notes": ["The values leave out spin–orbit coupling.", "The remaining notes are on the crystal's structure and ground state.", "Nearly all the compounds of Ra from which the hull is built are copies of like elements' compounds, so a missing competing phase is likelier than usual.", "A partly filled 5f shell has several states in r²SCAN, and a calculation can end in one that is up to 0.1 eV per atom above the lowest, with another gap and another ranking of the magnetic orders.", "The moments on uranium are the spins alone, without the orbital moment, which opposes the spin and is usually as large or larger. The real moments on uranium, and their order, may be quite different, or they may vanish.", "r²SCAN puts the filled 5f levels of uranium too high and the empty ones too low, so the real gap may be much wider than r²SCAN's.", "The ground state's band edges weren't searched for again with spin–orbit coupling, so its gap with that may be too wide. The ground state's two gaps alone don't show whether spin–orbit coupling has inverted the bands.", "With spin–orbit coupling a gap in r²SCAN+rVV10 is usually too narrow, unless the bands are inverted, so it needn't be nearer the real one than the gap without.", "r²SCAN+rVV10 can choose the wrong magnetic order, or give one to a crystal that really has none."], "structure": {"cell": {"a": 4.147, "b": 17.808, "c": 13.062}, "sites": [["Ra", "4a", 0, 0.1149, 0], ["Ra", "4a", 0, 0.1192, 0.3622], ["Cu", "4a", 0, 0.435, 0.2672], ["U", "4a", 0, 0.1911, 0.6744], ["S", "4a", 0, 0.0487, 0.6792], ["S", "4a", 0, 0.3026, 0.0409], ["S", "4a", 0, 0.3077, 0.3094], ["S", "4a", 0, 0.3354, 0.68], ["S", "4a", 0, 0.4988, 0.4177]], "relaxed_in": "r²SCAN+rVV10", "starting_structure": "a guess, made by putting other elements into another crystal's structure, with its cell estimated from like compounds, by learned potentials and a fit to DFT's volumes"}, "values": {"is_altermagnet": false, "largest_spin_moment_within_a_sphere_μB": 1.24, "best_other_order_less_best_altermagnet_meV_per_magnetic_atom": -4.3}, "ground_state": {"method": "r²SCAN+rVV10", "program": "dft", "energy_above_hull_meV_per_atom": 22, "magnetic_order": "antiferromagnetic"}, "notes_on_the_results": {"notes": ["In the calculated order, spins are opposed in all of the U–U pairs at 4.15 Å. The real crystal's pattern can be another.", "It isn't an altermagnet, since a translation takes one spin's atoms to the other's, which makes the two spins' bands the same at every k-point. Of the orders that were searched, the best altermagnet lies 4.3 meV per U higher. That compares the best order of each sort on the structure and k-points of the search's rougher runs, and so leaves out what each gains by relaxing."]}}